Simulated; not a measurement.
{"material": "VSb₂ on GaN(0001)", "family": "contacts to nitride semiconductors", "design": {"semiconductor": "GaN", "face": "(0001)", "contact": "VSb2"}, "name": "VSb₂ on GaN(0001)", "semiconductor": "GaN", "semiconductor_face": "(0001)", "contact": "VSb2", "contact_structure": "relaxed from COD 8100157", "contact_space_group": "I4/mcm", "spin": "none, so any magnetic order is left out", "terminating_element": null, "segregated_element": null, "method": "Periodic cells of alternating semiconductor and contact, each with two interfaces and its own orientation of the contact, which takes the strain. The learned potential PET-MAD chose each cell's endings and arrangement. Our DFT code then relaxed all but the semiconductor's middle in r²SCAN (PAW, 480 eV). A barrier joins r²SCAN's Fermi level to the bulk's HSE06 band edges through the electrostatic potential in that middle, with spin–orbit coupling in the valence edge. It is the named face's, and the interface energy is the mean of that face's and the opposite one's. The interface energy is against the bulk semiconductor and the strained contact, whose strain energy is the learned potential's, at the chemical potentials given, which are in the middle of any range that is left free, and against the pure element for any added atoms. That with no reservoir has each cell at the potentials that favour it least, of those that the two crystals allow. A relaxation has settled once its forces are under 0.12 eV/Å and the next step promises under 0.03 eV, or once they are under 0.35 eV/Å and two steps have gained under 0.03 eV.", "check_against_measurements": {"summary": "This method failed its comparison with measurements on such contacts. Against published electron barriers of 13 contacts on GaN and AlN, it was 1.16 eV off (root mean square), though studies of n-type and p-type layers differ by more than that among themselves. Within one study, the difference between two contacts was 1.00 eV off, which is worse than the 0.42 eV of predicting none. AlGaN₂, BN, most compounds and interface energies are unchecked. That comparison came before the search was made to favour stoichiometric faces, and a rerun of most of its cases was still worse than predicting none. The calculated gaps of GaN and AlN are 3.15 and 5.61 eV, against a measured 3.43 (Liu et al., MRS Proceedings) and 6.02 (Physical Review B 82, 075208, 2010). So these values are this method's, and aren't known to be a real contact's.", "properties": {}}, "notes": ["with one cell, the barrier is that of the arrangement found, and another search could give a different one", "on this polar face the barrier is rough, as the potential's slope in the semiconductor's middle is followed in a straight line to the face", "every interface is clean and at 0 K; the search lets the outer 3 to 4 Å of each crystal mix, which for a reactive metal can take up most or all of the contact, as that may be only 11 Å thick", "the search is short and can miss the lowest arrangement, and the barriers have no image lowering or band bending", "the k-mesh is shifted to leave out the zone's centre, so states at a band's very edge aren't sampled; a negative barrier means that the Fermi level lies in the band, and its size is rough", "VASP supplied the band edges' small steps from the k-mesh to the true extrema, and the spin–orbit shift", "in choosing the cells, any more or less N than a stoichiometric face has was priced at whichever end of the semiconductor's range of chemical potentials favours it least", "the search could add or remove outer atoms, so the element that meets the contact needn't be the one that usually ends this face"], "electron_barrier_eV": 0.78, "hole_barrier_eV": 2.37, "hse06_band_gap_eV": 3.15, "interface_energy_J_per_m2": 1.4, "interface_energy_with_no_reservoir_J_per_m2": 1.5, "values_are": "means over the cells", "cells_without_a_result": 0, "barrier_standard_error_eV": 0.27, "barrier_standard_error_is": "from the 0.27 eV by which such a contact's cells usually scatter", "chemical_potentials_against_the_elements_eV": {"Ga": -0.65, "N": -0.65, "V": -0.09, "Sb": -0.04}, "cells": [{"contact_face": "(112)", "contact_strains_percent": [3.0, 1.9], "area_angstrom2": 52.8, "formula": "Ga53N54Sb24V12", "electron_barrier_eV": 0.78, "hole_barrier_eV": 2.37, "interface_energy_J_per_m2": 1.4, "rough_electron_barrier_at_the_opposite_face_eV": 0.73, "k_mesh": [6, 4, 1], "largest_force_eV_per_angstrom": 0.116, "relaxation_settled": true, "thickest_mixed_layer_angstrom": 0.5, "contact_atoms": 36, "contact_atoms_over_3.6_angstrom_from_the_semiconductors": 25, "structure_from_the_learned_potential": {"lattice_angstrom": [[0.0, 5.523, 0.0], [-9.565, 0.0, 0.0], [1.846, -0.444, 38.577]], "species": ["Sb", "Sb", "V", "V", "Sb", "Sb", "V", "V", "Sb", "Sb", "N", "N", "N", "N", "N", "N", "V", "Ga", "Ga", "Ga", "Ga", "Ga", "N", "N", "N", "N", "N", "N", "Ga", "Ga", "Ga", "Ga", "Ga", "Ga", "N", "N", "N", "N", "N", "N", "Ga", "Ga", "Ga", "Ga", "Ga", "Ga", "N", "N", "N", "N", "N", "N", "Ga", "Ga", "Ga", "Ga", "Ga", "Ga", "N", "N", "N", "N", "N", "N", "Ga", "Ga", "Ga", "Ga", "Ga", "Ga", "N", "N", "N", "N", "N", "N", "Ga", "Ga", "Ga", "Ga", "Ga", "Ga", "N", "N", "N", "N", "N", "N", "Ga", "Ga", "Ga", "Ga", "Ga", "Ga", "N", "N", "N", "N", "N", "N", "Ga", "Ga", "Ga", "Ga", "Ga", "Ga", "N", "Ga", "N", "N", "N", "N", "N", "Ga", "Ga", "Ga", "Ga", "Ga", "Sb", "Sb", "Sb", "Sb", "V", "Sb", "Sb", "V", "V", "Sb", "Sb", "Sb", "Sb", "Sb", "Sb", "V", "V", "Sb", "Sb", "Sb", "Sb", "V", "V", "Sb", "Sb"], "cartesian_positions_angstrom": [[-4.875, 1.444, -15.037], [-7.797, 1.446, -15.014], [-3.953, 4.213, -15.073], [-8.732, 4.232, -15.112], [-1.546, 2.806, -14.238], [-6.352, 4.149, -13.436], [-8.665, 2.855, -12.848], [-4.011, 2.855, -12.867], [-0.057, 0.127, -12.678], [-3.072, 0.134, -12.687], [-4.808, 2.723, -10.798], [-7.939, 2.726, -10.799], [-1.599, 2.736, -10.649], [-0.004, 5.49, -10.547], [-3.175, 5.489, -10.555], [-6.37, 0.134, -10.523], [-6.37, 1.864, -10.176], [-7.946, 4.591, -10.056], [-4.797, 4.588, -10.062], [-3.151, 1.842, -10.01], [-0.039, 1.845, -10.015], [-1.592, 4.507, -9.972], [-6.373, 1.87, -8.244], [-4.785, 4.594, -8.114], [-7.962, 4.594, -8.111], [-9.551, 1.844, -8.076], [-3.199, 1.841, -8.072], [-1.591, 4.599, -8.038], [-6.373, 0.004, -7.495], [-4.774, 2.774, -7.455], [-7.974, 2.772, -7.456], [-3.191, 5.52, -7.44], [-9.557, 5.521, -7.441], [-1.592, 2.755, -7.424], [-6.374, 0.014, -5.546], [-7.96, 2.761, -5.522], [-3.194, -0.002, -5.502], [-4.792, 2.76, -5.521], [0.009, -0.002, -5.503], [-1.592, 2.755, -5.49], [-7.962, 4.606, -4.866], [0.006, 1.839, -4.858], [-4.788, 4.606, -4.865], [-6.376, 1.84, -4.86], [-1.592, 4.603, -4.86], [-3.19, 1.839, -4.858], [-7.971, 4.602, -2.917], [0.0, 1.841, -2.917], [-4.783, 4.602, -2.917], [-6.377, 1.841, -2.917], [-1.594, 4.602, -2.917], [-3.188, 1.841, -2.917], [-6.377, 0.0, -2.277], [-7.971, 2.761, -2.277], [-3.188, 0.0, -2.277], [-4.783, 2.761, -2.277], [0.0, 0.0, -2.277], [-1.594, 2.761, -2.277], [-6.377, 0.0, -0.32], [-7.971, 2.761, -0.32], [-3.188, 0.0, -0.32], [-4.783, 2.761, -0.32], [0.0, 0.0, -0.32], [-1.594, 2.761, -0.32], [-7.971, 4.602, 0.32], [0.0, 1.841, 0.32], [-4.783, 4.602, 0.32], [-6.377, 1.841, 0.32], [-1.594, 4.602, 0.32], [-3.188, 1.841, 0.32], [-7.971, 4.602, 2.277], [0.0, 1.841, 2.277], [-4.783, 4.602, 2.277], [-6.377, 1.841, 2.277], [-1.594, 4.602, 2.277], [-3.188, 1.841, 2.277], [-6.377, 0.0, 2.917], [-7.971, 2.761, 2.917], [-3.188, 0.0, 2.917], [-4.783, 2.761, 2.917], [0.0, 0.0, 2.917], [-1.594, 2.761, 2.917], [-6.376, 0.002, 4.884], [-7.969, 2.758, 4.873], [-3.198, -0.0, 4.88], [-4.788, 2.764, 4.89], [0.0, -0.001, 4.883], [-1.599, 2.754, 4.871], [-7.965, 4.594, 5.492], [0.0, 1.849, 5.493], [-4.787, 4.604, 5.517], [-6.382, 1.841, 5.509], [-1.603, 4.595, 5.48], [-3.19, 1.84, 5.502], [-1.61, 4.587, 7.434], [-7.963, 4.582, 7.458], [-3.182, 1.842, 7.476], [-6.391, 1.84, 7.491], [-9.565, 1.856, 7.462], [-4.788, 4.603, 7.508], [-0.009, 5.515, 7.994], [-7.98, 2.76, 8.123], [-1.591, 2.769, 8.103], [-6.403, 0.004, 8.097], [-4.784, 2.741, 8.085], [-3.167, 0.003, 8.08], [-0.022, 5.504, 9.892], [-0.03, 1.772, 10.689], [-4.785, 2.732, 10.069], [-3.154, 0.003, 10.063], [-1.589, 2.772, 10.099], [-6.423, 0.009, 10.102], [-7.988, 2.761, 10.156], [-4.783, 4.606, 10.54], [-8.053, 4.631, 10.706], [-3.173, 1.84, 10.734], [-6.383, 1.85, 10.784], [-1.556, 4.614, 10.74], [-4.682, 4.577, 13.14], [-9.506, 5.662, 12.912], [-2.957, 1.748, 13.462], [-5.926, 1.897, 13.577], [-2.097, 4.316, 14.232], [-9.392, 2.77, 14.73], [-4.463, 4.217, 15.941], [-2.094, 2.88, 16.397], [-6.873, 2.718, 16.437], [-7.738, 5.584, 16.335], [-1.159, 5.714, 16.371], [-4.451, 1.312, 17.1], [-9.278, 2.868, 17.952], [-6.016, 4.112, 18.796], [-2.959, 4.06, 18.789], [-2.095, 1.284, 18.844], [-6.898, 1.351, 18.733], [-9.244, 5.36, 19.493], [-4.514, 1.319, 20.374], [-1.19, 2.587, 21.144], [-7.784, 2.558, 21.133], [-6.88, 5.333, 21.16], [-2.109, 5.376, 21.107], [-4.493, 3.804, 21.912], [-9.28, 5.355, 22.793]]}, "structure_relaxed_in_r2scan": {"lattice_angstrom": [[0.0, 5.523, 0.0], [-9.565, 0.0, 0.0], [1.835, -0.394, 38.497]], "species": ["Sb", "Sb", "V", "V", "Sb", "Sb", "V", "V", "Sb", "Sb", "N", "N", "N", "N", "N", "N", "V", "Ga", "Ga", "Ga", "Ga", "Ga", "N", "N", "N", "N", "N", "N", "Ga", "Ga", "Ga", "Ga", "Ga", "Ga", "N", "N", "N", "N", "N", "N", "Ga", "Ga", "Ga", "Ga", "Ga", "Ga", "N", "N", "N", "N", "N", "N", "Ga", "Ga", "Ga", "Ga", "Ga", "Ga", "N", "N", "N", "N", "N", "N", "Ga", "Ga", "Ga", "Ga", "Ga", "Ga", "N", "N", "N", "N", "N", "N", "Ga", "Ga", "Ga", "Ga", "Ga", "Ga", "N", "N", "N", "N", "N", "N", "Ga", "Ga", "Ga", "Ga", "Ga", "Ga", "N", "N", "N", "N", "N", "N", "Ga", "Ga", "Ga", "Ga", "Ga", "Ga", "N", "Ga", "N", "N", "N", "N", "N", "Ga", "Ga", "Ga", "Ga", "Ga", "Sb", "Sb", "Sb", "Sb", "V", "Sb", "Sb", "V", "V", "Sb", "Sb", "Sb", "Sb", "Sb", "Sb", "V", "V", "Sb", "Sb", "Sb", "Sb", "V", "V", "Sb", "Sb"], "cartesian_positions_angstrom": [[-4.873, 1.509, -15.071], [-7.813, 1.488, -15.064], [-3.97, 4.283, -15.133], [-8.708, 4.283, -15.137], [-1.558, 2.876, -14.258], [-6.34, 4.187, -13.461], [-8.666, 2.927, -12.913], [-4.004, 2.932, -12.924], [-0.073, 0.147, -12.742], [-3.071, 0.17, -12.741], [-4.81, 2.722, -10.731], [-7.942, 2.722, -10.742], [-1.601, 2.738, -10.62], [-0.016, 5.486, -10.566], [-3.17, 5.485, -10.574], [-6.376, 0.138, -10.503], [-6.375, 1.868, -10.198], [-7.964, 4.596, -10.069], [-4.789, 4.596, -10.07], [-3.148, 1.83, -10.028], [-0.046, 1.833, -10.036], [-1.594, 4.511, -9.992], [-6.378, 1.865, -8.224], [-4.788, 4.596, -8.108], [-7.965, 4.596, -8.107], [-9.552, 1.838, -8.071], [-3.204, 1.836, -8.066], [-1.595, 4.597, -8.035], [-6.377, 0.01, -7.501], [-4.784, 2.767, -7.47], [-7.972, 2.767, -7.47], [-3.193, 5.516, -7.45], [-9.562, 5.517, -7.453], [-1.594, 2.751, -7.446], [-6.377, 0.01, -5.535], [-7.96, 2.759, -5.518], [-3.194, -0.005, -5.497], [-4.794, 2.76, -5.517], [0.006, -0.004, -5.499], [-1.595, 2.752, -5.492], [-7.965, 4.604, -4.874], [0.004, 1.838, -4.87], [-4.789, 4.604, -4.874], [-6.377, 1.839, -4.866], [-1.594, 4.598, -4.87], [-3.193, 1.838, -4.87], [-7.971, 4.602, -2.917], [0.0, 1.841, -2.917], [-4.783, 4.602, -2.917], [-6.377, 1.841, -2.917], [-1.594, 4.602, -2.917], [-3.188, 1.841, -2.917], [-6.377, 0.0, -2.277], [-7.971, 2.761, -2.277], [-3.188, 0.0, -2.277], [-4.783, 2.761, -2.277], [0.0, 0.0, -2.277], [-1.594, 2.761, -2.277], [-6.377, 0.0, -0.32], [-7.971, 2.761, -0.32], [-3.188, 0.0, -0.32], [-4.783, 2.761, -0.32], [0.0, 0.0, -0.32], [-1.594, 2.761, -0.32], [-7.971, 4.602, 0.32], [0.0, 1.841, 0.32], [-4.783, 4.602, 0.32], [-6.377, 1.841, 0.32], [-1.594, 4.602, 0.32], [-3.188, 1.841, 0.32], [-7.971, 4.602, 2.277], [0.0, 1.841, 2.277], [-4.783, 4.602, 2.277], [-6.377, 1.841, 2.277], [-1.594, 4.602, 2.277], [-3.188, 1.841, 2.277], [-6.377, 0.0, 2.917], [-7.971, 2.761, 2.917], [-3.188, 0.0, 2.917], [-4.783, 2.761, 2.917], [0.0, 0.0, 2.917], [-1.594, 2.761, 2.917], [-6.373, 0.001, 4.875], [-7.968, 2.757, 4.864], [-3.196, -0.0, 4.869], [-4.785, 2.762, 4.88], [0.003, -0.001, 4.874], [-1.595, 2.754, 4.862], [-7.964, 4.592, 5.502], [0.003, 1.849, 5.506], [-4.784, 4.603, 5.524], [-6.382, 1.841, 5.517], [-1.602, 4.594, 5.487], [-3.186, 1.84, 5.509], [-1.608, 4.586, 7.424], [-7.96, 4.583, 7.45], [-3.179, 1.84, 7.464], [-6.389, 1.841, 7.479], [-9.56, 1.857, 7.458], [-4.785, 4.604, 7.493], [-0.01, 5.511, 8.019], [-7.976, 2.761, 8.15], [-1.589, 2.768, 8.12], [-6.399, 0.004, 8.108], [-4.779, 2.74, 8.097], [-3.162, 0.001, 8.1], [-0.025, 5.501, 9.903], [-0.032, 1.772, 10.733], [-4.774, 2.734, 10.056], [-3.153, 0.001, 10.06], [-1.584, 2.77, 10.082], [-6.411, 0.013, 10.087], [-7.978, 2.766, 10.155], [-4.777, 4.602, 10.549], [-8.05, 4.647, 10.714], [-3.157, 1.839, 10.751], [-6.367, 1.852, 10.8], [-1.55, 4.605, 10.804], [-4.636, 4.596, 13.137], [-9.483, 5.775, 12.937], [-2.934, 1.766, 13.504], [-5.884, 1.895, 13.521], [-2.001, 4.324, 14.151], [-9.37, 2.754, 14.752], [-4.476, 4.202, 15.916], [-2.116, 2.828, 16.354], [-6.869, 2.756, 16.4], [-7.732, 5.59, 16.355], [-1.132, 5.67, 16.292], [-4.49, 1.313, 17.059], [-9.292, 2.837, 17.94], [-6.02, 4.114, 18.759], [-2.979, 4.106, 18.703], [-2.081, 1.331, 18.715], [-6.924, 1.373, 18.69], [-9.278, 5.364, 19.416], [-4.502, 1.364, 20.312], [-1.193, 2.591, 21.06], [-7.814, 2.589, 21.068], [-6.873, 5.377, 21.062], [-2.137, 5.389, 21.03], [-4.5, 3.883, 21.778], [-9.29, 5.415, 22.715]]}}], "notes_on_the_results": {"notes": ["the search could add or remove atoms at the chemical potentials given, as if from a reservoir, and the interface energy includes what that gained; had the two crystals been their only source, with pure elements left over, the same cells would give 1.50 J/m², or less if those elements reacted in turn"]}, "run_times": ["structure search with the learned potential PET-MAD, 3 runs (69 to 143 atoms): 404 to 646 s each on 16 vCPUs (AMD EPYC).", "r²SCAN relaxation in our DFT code (143 atoms): 208 s on 16 vCPUs (Intel Xeon).", "r²SCAN single point in our DFT code (143 atoms): 1,339 s on 16 vCPUs (Intel Xeon)."]}